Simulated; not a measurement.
{"title": "Ga dissolved in ZrB₂", "series": ["Ga in conducting borides, oxides and phosphides, between the sites", "Ga in conducting borides, oxides and phosphides, on a metal's site", "Ga in conducting borides, oxides and phosphides, on a non-metal's site", "Guests in ZrB₂, between the sites", "Guests in ZrB₂, on the B site", "Guests in ZrB₂, on the Zr site"], "method": "Plane-wave PAW DFT in our DFT code, in a neutral periodic cell of the ideal crystal, of fixed size, at 0 K, with no zero-point energy or spin–orbit coupling. The learned potential PET-OMat-S 1.0 proposed starting structures, and gives none of the values. r²SCAN relaxed them with quicker settings: a 2×2×2 k-mesh, a smearing of 0.2 eV, coarser grids, larger cores for a host's late metals, and plane waves that fade out around 390 eV. r²SCAN's energies are single points at those structures, on a 5×5×5 mesh (interpolated from a coarser one) with that cutoff at 390 eV and a search for lower electronic and magnetic states, and are extrapolated from a smearing of 0.1 eV to none. PBEsol, RPBE and optB86b-vdW gave single points on the coarse mesh, with spin only where r²SCAN has moments and with those structures stretched to each one's own lattice, and take r²SCAN's correction for the mesh.", "definitions": "A solution energy is that of putting one guest atom in the crystal, and is positive where that costs energy. The guest comes from orthorhombic (α) Ga. A removed host atom goes to a reservoir at either of two limits. Each is where the host meets that pure element (hexagonal close-packed Zr; α-rhombohedral B) or, if that comes first, where the other element's vacancies cost nothing. Each method has its own limits, which are named as in r²SCAN. These are outer bounds, which ignore antisites, the host's other compounds and any that the guest would form. A relaxation volume is by how much the defect would swell the crystal at a fixed shape (which the bulk modulus also assumes), from the cell's pressure. The strain energy is roughly what that swelling would take off the solution energy, and hasn't been taken off. A route's highest saddle includes the making of any vacancy, and so is its activation energy in equilibrium, along its easiest direction. Routes and sites that aren't listed aren't compared, and may be lower.", "known_errors": "These solution energies haven't been checked against measurements. Interstitials' barriers in compounds haven't been checked against measurements. In compounds, activation energies were on average 51% off the measured ones, and 9 of 10 were too high. That misses our mark for the values. In tests, a final mesh 1.6 times as dense moved 9 solution energies by 0.03 eV on average (0.9% of their size, and 0.06 eV at most). Cells of twice the size moved 15 solution energies by 0.05 eV on average (1.4% of their size, and 0.19 eV at most). VASP in our DFT code's place moved 9 solution energies by 0.01 eV on average (0.3% of their size, and 0.03 eV at most).", "doubts": ["Some of these results are doubtful; see the notes after them."], "host": {"name": "ZrB₂", "structure": "AlB₂ type", "space_group": "P6/mmm (191)", "r²SCAN lattice constants, Å": [3.168, 3.168, 3.551], "r²SCAN bulk modulus, GPa": 243, "supercell": "192 sites, at least 12.67 Å from their images", "formation energy, eV per atom": {"r²SCAN": -1.07, "PBEsol": -1.08, "RPBE": -1.0, "optB86b-vdW": -1.05}, "r²SCAN mean Bader charges, e": {"Zr": 1.65, "B": -0.83}, "r²SCAN chemical potentials, in eV from the pure elements'": {"Zr-rich": {"Zr": 0.0, "B": -1.6}, "B-rich": {"Zr": -3.2, "B": 0.0}}}, "sites": {"on the Zr site": {"solution energy, eV": {"against pure Zr": {"r²SCAN": 5.29, "PBEsol": 5.16, "RPBE": 4.99, "optB86b-vdW": 5.15}, "Zr-rich": {"r²SCAN": 5.29, "PBEsol": 5.16, "RPBE": 4.99, "optB86b-vdW": 5.15}, "B-rich": {"r²SCAN": 2.09, "PBEsol": 1.92, "RPBE": 2.01, "optB86b-vdW": 1.99}}, "agreement": "r²SCAN, PBEsol, RPBE and optB86b-vdW put its value against pure Zr from 4.99 to 5.29 eV, a spread of 6% of r²SCAN's value.", "in r²SCAN": {"guest's nearest atoms' distances, Å": {"B": [2.55, 2.55, 2.55, 2.55, 2.55, 2.55, 2.56, 2.56, 2.56, 2.56, 2.56, 2.56], "Zr": [3.12, 3.13, 3.13, 3.13, 3.13, 3.13]}, "guest's Bader charge, e": 0.94, "guest's Bader volume, Å³": 11.2, "guest's moment, μB": 0.0, "relaxation volume, Å³": -2.9, "those distances in the perfect crystal, Å": {"B": [2.55, 2.55, 2.55, 2.55, 2.55, 2.55, 2.55, 2.55, 2.55, 2.55, 2.55, 2.55], "Zr": [3.17, 3.17, 3.17, 3.17, 3.17, 3.17]}, "guest's distance from the site, Å": 0.01, "largest move of a host atom, Å": 0.04, "strain energy of the fixed cell, eV": 0.0, "atoms around the guest (x y z from it, Å)": "B 0.00 -1.81 1.79; B -1.57 -0.91 1.79; B -1.57 0.91 1.79; B 1.58 -0.90 1.79; B 0.00 1.82 1.79; B 1.58 0.91 1.79; B -1.57 -0.91 -1.81; B 0.00 -1.81 -1.81; B -1.57 0.91 -1.80; B 1.58 -0.90 -1.81; B 0.00 1.82 -1.80; B 1.57 0.91 -1.81; Zr -1.56 -2.71 -0.01; Zr -3.13 0.00 -0.01; Zr 1.57 -2.71 -0.01; Zr -1.56 2.71 -0.01; Zr 1.57 2.71 -0.01; Zr 3.13 0.00 -0.01"}}, "on the B site": {"solution energy, eV": {"against pure B": {"r²SCAN": 2.8, "PBEsol": 2.85, "RPBE": 2.98, "optB86b-vdW": 2.9}, "Zr-rich": {"r²SCAN": 1.2, "PBEsol": 1.23, "RPBE": 1.48, "optB86b-vdW": 1.32}, "B-rich": {"r²SCAN": 2.8, "PBEsol": 2.85, "RPBE": 2.98, "optB86b-vdW": 2.9}}, "agreement": "r²SCAN, PBEsol, RPBE and optB86b-vdW put its value against pure B from 2.80 to 2.98 eV, a spread of 6% of r²SCAN's value.", "in r²SCAN": {"guest's nearest atoms' distances, Å": {"B": [2.01, 2.01, 2.01]}, "guest's Bader charge, e": -0.53, "guest's Bader volume, Å³": 12.9, "guest's moment, μB": 0.0, "relaxation volume, Å³": 10.9, "those distances in the perfect crystal, Å": {"B": [1.83, 1.83, 1.83]}, "guest's distance from the site, Å": 0.0, "largest move of a host atom, Å": 0.18, "strain energy of the fixed cell, eV": 0.05, "atoms around the guest (x y z from it, Å)": "B 1.74 1.00 0.00; B -1.74 1.00 0.00; B 0.00 -2.01 0.00; Zr 0.00 1.88 1.83; Zr 0.00 1.88 -1.83; Zr 1.63 -0.94 1.83; Zr 1.63 -0.94 -1.83; Zr -1.63 -0.94 -1.83; Zr -1.63 -0.94 1.83; B 3.20 0.01 0.00; B 1.61 2.77 0.00; B 1.59 -2.78 0.00; B -1.61 2.77 0.00; B -1.59 -2.78 0.00; B -3.20 0.01 0.00"}}, "added, as an interstitial": {"solution energy, eV": {"r²SCAN": 7.86, "PBEsol": 7.94, "RPBE": 7.82, "optB86b-vdW": 7.82}, "agreement": "r²SCAN, PBEsol, RPBE and optB86b-vdW put it from 7.82 to 7.94 eV, a spread of 2% of r²SCAN's value.", "in r²SCAN": {"form": "The guest is on a site of B, 0.04 Å from its centre. Empty or shared site: B (1.8 Å from the guest). An atom of B (2.1 Å from the guest) lies off the sites, 1.43 Å from an atom of B. An atom of B (2.1 Å from the guest) lies off the sites, 1.43 Å from an atom of B.", "guest's nearest atoms' distances, Å": {"B": [2.04, 2.04, 2.1, 2.1], "Zr": [2.63, 2.63]}, "guest's moment, μB": 0.0, "relaxation volume, Å³": 23.6, "atoms around the guest (x y z from it, Å)": "B -1.77 -1.01 0.00; B -0.01 2.04 0.00; B 2.07 -0.36 0.00; B 1.35 -1.61 0.00; Zr -1.64 0.95 1.83; Zr -1.64 0.95 -1.83; Zr 1.62 1.03 -1.85; Zr 1.62 1.03 1.85; Zr -0.08 -1.92 1.85; Zr -0.08 -1.92 -1.85; B -1.61 2.79 0.00; B -3.22 0.00 0.00; B 1.58 2.83 0.00; B -1.66 -2.79 0.00; B 3.43 0.30 0.00; B 1.45 -3.12 0.00", "strain energy of the fixed cell, eV": 0.21}}}, "compared": {"Zr-rich": {"lowest of these sites": {"r²SCAN": "B site", "PBEsol": "B site", "RPBE": "B site", "optB86b-vdW": "B site"}, "each route's highest saddle over the guest on its lowest site, eV": {"as an interstitial": {"r²SCAN": 11.38, "PBEsol": 11.09, "RPBE": 10.9, "optB86b-vdW": 10.99}, "by Zr vacancies": {"r²SCAN": 13.53, "PBEsol": 14.13, "RPBE": 12.71, "optB86b-vdW": 13.51}}, "lowest of these routes": {"r²SCAN": "as an interstitial", "PBEsol": "as an interstitial", "RPBE": "as an interstitial", "optB86b-vdW": "as an interstitial"}}, "B-rich": {"lowest of these sites": {"r²SCAN": "Zr site", "PBEsol": "Zr site", "RPBE": "Zr site", "optB86b-vdW": "Zr site"}, "each route's highest saddle over the guest on its lowest site, eV": {"as an interstitial": {"r²SCAN": 10.49, "PBEsol": 10.4, "RPBE": 10.38, "optB86b-vdW": 10.32}, "by Zr vacancies": {"r²SCAN": 6.24, "PBEsol": 6.95, "RPBE": 6.22, "optB86b-vdW": 6.53}}, "lowest of these routes": {"r²SCAN": "by Zr vacancies", "PBEsol": "by Zr vacancies", "RPBE": "by Zr vacancies", "optB86b-vdW": "by Zr vacancies"}}}, "notes_on_the_results": {"doubts": ["The route as an interstitial has doubts, which its own record lists.", "The route by Zr vacancies has doubts, which its own record lists."]}, "run_times": ["r²SCAN relaxation of the perfect supercell, in our DFT code (192 atoms): 78 s on 16 vCPUs (AMD EPYC).", "r²SCAN single points at the full cutoff, on the fine mesh with a search for lower electronic states, and on the coarse mesh, in our DFT code (192 atoms): 706 s on 16 vCPUs (Intel Xeon).", "single points in PBEsol, RPBE, optB86b-vdW, in our DFT code (192 atoms): 275 s on 8 vCPUs (AMD EPYC).", "relaxations of a reference crystal or molecule in each functional, in our DFT code, 8 runs (2 to 36 atoms): 6 to 217 s each on 8 vCPUs (AMD EPYC, Intel Xeon).", "a search for single sites' forms with the learned potential PET-OMat-S 1.0, which only proposes structures, 2 runs (192 atoms): 140 to 143 s each on 4 vCPUs (AMD EPYC).", "r²SCAN relaxations of one site, in our DFT code, 2 runs (192 atoms): 133 to 146 s each on 8 vCPUs (AMD EPYC 9755).", "r²SCAN single points at the full cutoff, on the fine mesh with a search for lower electronic states, and on the coarse mesh, in our DFT code, 5 runs (192 to 193 atoms): 30 to 37 s each on one H100.", "single points in PBEsol, RPBE, optB86b-vdW, in our DFT code, 3 runs (192 to 193 atoms): 10 to 19 s each on one H100.", "a search for forms and paths with the learned potential PET-OMat-S 1.0, which only proposes structures (193 atoms): 10,247 s on 8 vCPUs (AMD EPYC).", "a stretch of the search for the lowest path, which is many r²SCAN relaxations and elastic bands, in our DFT code, 3 runs (193 atoms): 415 to 2,720 s each on one H100.", "a search for forms and paths with the learned potential PET-MAD-S 1.6, which only proposes structures (193 atoms): 11,119 s on 8 vCPUs (AMD EPYC)."]}